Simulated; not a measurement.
{"formula": "V5NiRh4", "space_group": "Pmmm", "property": "magnetic moments under pressure", "method": {"name": "r²SCAN, from cells of slightly less and more volume with the shape and atoms relaxed, at 0 K", "program": "dft", "known_error": "In our tests of r²SCAN on three strongly magnetic metals, the net moment's fall with pressure was within 12% of the measured one in two of them, but three times too small in YFe₂, and in 29 crystals whose d ln m/d ln V was 1 or more, another meta-GGA found no magnetic order in half, and typically differed by a factor of two in the rest."}, "notes": ["The remaining notes are on the crystal's structure and ground state.", "r²SCAN can give a metal moments that are too large, or that the real one lacks, and can choose the wrong order."], "caution": "Some of these results are doubtful; see the notes after them.", "structure": {"cell": {"a": 2.722, "b": 3.613, "c": 13.402}, "sites": [["V", "1a", 0, 0, 0], ["V", "2q", 0, 0, 0.204], ["V", "2q", 0, 0, 0.4059], ["Ni", "1h", 0.5, 0.5, 0.5], ["Rh", "2t", 0.5, 0.5, 0.1022], ["Rh", "2t", 0.5, 0.5, 0.3068]], "relaxed_in": "r²SCAN", "starting_structure": "a calculated one from the Alexandria database"}, "values": {"log_moment_slope_with_log_volume": 5.84, "hydrostatic_bulk_modulus_GPa": 222}, "ground_state": {"method": "r²SCAN", "program": "dft", "energy_above_hull_meV_per_atom": 48, "magnetic_order": "antiferromagnetic"}, "notes_on_the_results": {"notes": ["With 2% less and more volume (steps of 0.02 in ln V), and the shape and atoms relaxed, in the same magnetic order, the pressure changes by +4.57 and −4.31 GPa, which is a bulk modulus of 222 GPa. Each 1% of volume changes a by 0.35%, b by 0.29% and c by 0.36%.", "The integral of the spin density's size, which is 0.39 μB per atom, changes by −12.93% when squeezed and by +10.44% when stretched, so d ln m/d ln V is 5.84.", "Its elastic constants didn't settle whether the structure is mechanically stable, and these results are for it with its symmetry kept."]}, "run_times": {"this_property": ["r²SCAN relaxation in a fixed cell, 6 runs (20 atoms, 360 k-points, spin-polarised): from 2.1 min (3 steps) to 6.7 min (4 steps) on 16 vCPUs (Intel Xeon), summing to 22 min."]}}